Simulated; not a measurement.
{"formula": "CuFe2O2(PO4)2", "space_group": "P2_1/c", "property": "a calculation that gave no result", "of": {"calculation": "the Raman spectrum"}, "method": {"name": "the Raman spectrum, for the crystal as relaxed in r²SCAN+U (U = 2.5 eV on Fe)", "program": "dft"}, "notes": ["The remaining notes are on the crystal's structure and ground state.", "r²SCAN binds monovalent Cu in oxides too weakly against divalent Cu and the metal, by about 0.1 eV for each Cu atom in our test against measurement. So it makes Cu₂O unstable against CuO and Cu, though the real one is stable.", "r²SCAN+U can choose the wrong magnetic order, or give one to a crystal that really has none."], "caution": "The crystal's structure or ground state is in some doubt; see the notes after the results.", "structure": {"cell": {"a": 6.836, "b": 8.026, "c": 6.972, "beta": 117.89}, "sites": [["Cu", "2a", 0, 0, 0], ["Fe", "4e", 0.2531, 0.2243, 0.4762], ["P", "4e", 0.2596, 0.5953, 0.2543], ["O", "4e", 0.073, 0.7143, 0.1187], ["O", "4e", 0.1547, 0.0341, 0.8503], ["O", "4e", 0.2181, 0.142, 0.2036], ["O", "4e", 0.334, 0.014, 0.6218], ["O", "4e", 0.4488, 0.6922, 0.4308]], "relaxed_in": "r²SCAN+U (U = 2.5 eV on Fe)", "starting_structure": "a calculated one from the Materials Project"}, "ground_state": {"method": "r²SCAN+U", "program": "dft", "energy_above_hull_meV_per_atom": 109, "magnetic_order": "antiferromagnetic"}, "notes_on_the_results": {"notes": ["It was stopped before it finished.", "The remaining notes are on the crystal's structure and ground state.", "The ground state's Fermi level lies about 0.5 eV below a gap of about 0.4 eV, with 4 holes between them for every 60 atoms.", "The crystal comes out as a metal with its U, which suits insulators: a U favours moments, and an order of charges or orbitals that would open a gap can be missed."]}, "run_times": {"this_calculation": ["r²SCAN+U finite-difference Γ-point phonons with their ground state, unfinished (60 atoms, 126 k-points, spin-polarised): 20 h on 16 vCPUs (Intel Xeon)."]}}